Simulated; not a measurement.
{"formula": "C5H13Cl3N2Zn", "space_group": "P2_1", "property": "refractive index and optical absorption", "method": {"name": "r²SCAN+rVV10 by independent particles, moved to HSE06's gap, without excitons, local fields, phonons or spin–orbit coupling", "program": "dft", "known_error": "In our tests on three crystals of molecules or rare-gas atoms the refractive index was 6 to 9% too high, partly because their relaxed cells are denser than the measured ones."}, "notes": ["The onsets rest on HSE06's gap, which is too narrow in such crystals, and leave out excitons, which lower a real edge and so take back much of that error, or reverse it. In our two tests, that gap lay 0.3 and 0.4 eV above the measured edge of absorption.", "The remaining notes are on the crystal's structure and ground state.", "In a crystal of molecules, the gap in r²SCAN+rVV10 was typically 35 to 45% narrower than by G₀W₀ in our tests."], "values": {"refractive_index_at_long_wavelengths": 1.63, "electronic_permittivity": 2.64, "refractive_index_at_589_nm": 1.64, "refractive_index_at_589_nm_by_polarisation": {"along b": 1.62, "at 36° from c": 1.65, "at 51° from a": 1.66}, "birefringence_at_long_wavelengths": 0.033, "birefringence_at_589_nm": 0.036, "abbe_number": 56, "onset_of_direct_absorption_at_1_per_μm_eV": 6.8, "onset_above_band_gap_eV": 0.1, "onset_of_direct_absorption_at_10_per_μm_eV": 7.06, "direct_absorption_at_589_nm_per_μm": 0, "efficiency_of_an_ideal_solar_cell_0.5_μm_thick_by_direct_absorption_percent": 0.0}, "structure": {"cell": {"a": 6.861, "b": 7.991, "c": 9.605, "beta": 105.01}, "sites": [["N", "2a", 0.1207, 0, 0.2343], ["N", "2a", 0.3206, 0.3175, 0.3025], ["H", "2a", 0.0366, 0.5711, 0.6137], ["H", "2a", 0.0062, 0.3313, 0.2539], ["H", "2a", 0.0065, 0.0375, 0.1483], ["H", "2a", 0.1309, 0.3504, 0.4405], ["H", "2a", 0.227, 0.0529, 0.4547], ["H", "2a", 0.214, 0.265, 0.0842], ["H", "2a", 0.3138, 0.967, 0.0989], ["H", "2a", 0.3273, 0.4431, 0.2808], ["H", "2a", 0.3367, 0.7079, 0.7765], ["H", "2a", 0.4421, 0.2895, 0.3887], ["H", "2a", 0.4368, 0.9875, 0.2835], ["H", "2a", 0.4588, 0.7066, 0.9634], ["H", "2a", 0.4396, 0.8956, 0.8649], ["Zn", "2a", 0.065, 0.7526, 0.2597], ["C", "2a", 0.1078, 0.0964, 0.3628], ["C", "2a", 0.1277, 0.2825, 0.3417], ["C", "2a", 0.3125, 0.0354, 0.197], ["C", "2a", 0.3391, 0.2209, 0.1717], ["C", "2a", 0.4614, 0.7604, 0.8598], ["Cl", "2a", 0.1532, 0.6129, 0.081], ["Cl", "2a", 0.2541, 0.2257, 0.7356], ["Cl", "2a", 0.2978, 0.6763, 0.4658]], "relaxed_in": "r²SCAN+rVV10", "starting_structure": "a measured one from the Crystallography Open Database"}, "ground_state": {"method": "r²SCAN+rVV10", "program": "dft", "energy_above_hull_meV_per_atom": 85, "magnetic_order": "none"}, "notes_on_the_results": {"notes": ["Every transition is moved up by 1.03 eV, which makes the least direct gap 6.76 eV, as in HSE06. The band gap in HSE06 is 6.71 eV, and without phonons nothing is absorbed between the two.", "The transition across r²SCAN+rVV10's least direct gap, at Γ, is weak: its Kane energy 2|p|²/m is 0.51 eV, as a mean over polarisations. The first transition at that point whose mean Kane energy is 1 eV or more lies 0.13 eV higher.", "Some polarisation reaches 1 per μm at 6.77 eV, and at 6.94 eV all of them do, a spread of 0.18 eV. The first polarisation lies along b and the last at 35° from a, 90° apart.", "Up to 14 eV, the mean ε₂, smoothed by 0.1 eV, has peaks of 1.4 at 7.7 eV, 3.0 at 10.1 eV and 3.4 at 11.8 eV.", "The remaining notes are on the crystal's structure and ground state.", "Its volume ends 5% smaller than in the measured structure from which it began. The calculation leaves out thermal and zero-point expansion."]}, "run_times": {"this_property": ["HSE06 single point with band energies (48 atoms, 12 k-points, bands at 6 k-points): 43 s on 16 vCPUs (Intel Xeon).", "r²SCAN+rVV10 single point with independent-particle optics (48 atoms, 36 k-points, 204 bands, k·p interpolation between the k-points): 1.7 min on 16 vCPUs (Intel Xeon).", "r²SCAN+rVV10 single point with independent-particle optics (48 atoms, 36 k-points, 1 k-point for the optics, 86 empty bands): 31 s on 16 vCPUs (Intel Xeon).", "Together these used 47 vCPU-minutes."]}}